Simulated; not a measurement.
{"material": "amorphous SiO₂/largely crystalline HfO₂ with an oxide layer of 75% Ta and 25% Sc", "family": "dipole layers between amorphous silica and largely crystalline hafnia", "design": {"dopant": "Sc", "codopant": "Ta", "share": 75}, "added_cations_1e14_per_cm2": {"Sc": 1.81, "Ta": 5.44}, "method": "Learned potentials made this structure. NEP89 quenched the two films, and PET-MAD relaxed them, and then, with every mass set to 25 u, melted the middle of the stack at 5000 K, held it at 3200 K for 4.5 ps, cooled it to 1400 K in 9 ps and then to 100 K, and relaxed it. r²SCAN at 500 eV (PAW, Γ point, dipole correction) then relaxed it for up to 12 steps, towards 0.12 eV/Å. Atoms tagged 0 stayed where the potentials put them, and those tagged 2 moved as one body. The undoped stacks' and crystalline oxides' values were calculated beforehand in the DFT code, with the same PAW files. A threshold shift is the vacuum step of a blank, which is the same stack with a layer of HfO₂, less this stack's.", "check_against_measurements": "This method missed its check: for six elements, differences between mean shifts were 0.32 V off, where 0.25 was allowed and predicting no change gives 0.44. That supports a large change's direction, and not its size. The other quantities are unchecked. Measured with Sc alone, in other stacks: −0.05 V for a whole film of its oxide, with fixed charge taken out (Adachi et al., ECS Transactions 11(4), 157, 2007).", "limits": "There is no silicon channel, gate metal or fixed charge, and the layer was put at the interface by hand. The potentials have no explicit long-range electrostatics. PET-MAD's energies favour large dipoles more than r²SCAN's do, so it probably exaggerates differences between layers. The slab's free faces can set its gap. The melt's height is fixed by an assumed volume for each oxide, which the added thickness mostly repeats.", "note": "This is one small glass. Its step scatters from glass to glass by 0.6 to 1.2 V, depending on the layer, so only the mean of many is a prediction. A state's shares are as the DFT code divides it among the atoms, and another division would give other shares.", "zero_of_the_shifts": "The blank only adds HfO₂ to HfO₂, which should shift nothing, yet its vacuum step lies 0.26 ± 0.05 V from that of the stack with no layer, for an unknown cause. So the zero of these shifts is unsure by about that much, and those from the blank were mostly more negative than the measured ones. This layer's mean shift is negative from the blank and positive from the stack with no layer, so the calculation doesn't show which way it moves a threshold.", "threshold_shift_of_all_cells_V": {"mean": -0.075, "standard_error": 0.071, "cells": 124, "mean_from_the_stack_with_no_layer": 0.193}, "r2SCAN": {"vacuum_step_hafnia_less_silica_eV": -1.372, "slab_gap_eV": 3.688, "highest_filled_state_shares": {"O": 0.95, "Si": 0.0, "Hf": 0.05, "Sc": 0.0, "Ta": 0.0}, "lowest_empty_state_shares": {"O": 0.35, "Si": 0.0, "Hf": 0.12, "Sc": 0.1, "Ta": 0.43}, "threshold_shift_V": 0.082, "largest_force_left_eV_per_angstrom": 0.077, "dopants": {"Sc": {"effective_coordination_number": 5.83, "oxygen_bond_angstrom": 2.131, "share_of_its_oxygens_on_Si": 0.08, "share_of_its_oxygens_on_Hf": 0.85}, "Ta": {"effective_coordination_number": 5.24, "oxygen_bond_angstrom": 1.951, "share_of_its_oxygens_on_Si": 0.21, "share_of_its_oxygens_on_Hf": 0.66}}, "Si_O_Si_bridges": 44, "oxygens_on_one_Si": 8, "O_O_bonds": 0}, "structure_from_the_learned_potentials": {"cell_angstrom": [10.5, 10.5, 30.0], "elements": "O Si O Si O O O Si Si Si Si O O O O O O O Si O O O O O O O O Si Si O O O Si Si Si Si O O O O O Si O Si Si O O Si O O O Si Si Si O O Si O O O O O O O O O O Si Si O O Si O O O Hf Hf O O O O Hf Hf O O Hf O O O Hf Hf O Hf O O O O O O Hf Hf Hf O Hf Hf O O O O O O O O O Hf Hf Hf O O O O Hf Hf O O O Hf O O Hf O Hf Hf O Hf O O O O Hf O O O O Sc Sc O O O O O O O O O Ta Ta Ta O Ta Ta O O O O O O O Ta O", "tags": "00011100100010000111001100100010110000110000111000011111110011111011111012211122112222122111112111222211121111111112222122222211112121212212222211111111111111111111111111", "positions_angstrom": [[5.39, 8.342, 6.057], [2.246, 3.444, 6.14], [2.34, 6.485, 8.125], [2.06, 8.826, 11.812], [9.04, 5.182, 10.906], [4.916, 9.615, 13.123], [1.194, 2.421, 5.423], [0.856, 8.887, 6.639], [7.71, 4.444, 10.339], [4.861, 2.137, 6.755], [2.404, 6.354, 6.495], [0.125, 1.775, 7.748], [9.305, 9.836, 10.774], [1.341, 10.381, 6.201], [5.27, 7.155, 8.372], [6.27, 3.005, 6.767], [5.158, 4.375, 8.615], [3.098, 3.792, 10.016], [1.632, 1.268, 11.466], [4.977, 6.963, 12.384], [3.773, 2.955, 5.848], [7.704, 4.504, 8.651], [7.088, 8.337, 12.969], [3.906, 4.662, 12.281], [3.962, 6.274, 6.127], [1.108, 8.76, 8.236], [2.363, 8.028, 10.429], [6.443, 4.4, 7.62], [5.823, 9.786, 6.67], [7.312, 9.922, 6.081], [7.061, 0.453, 10.362], [1.628, 7.661, 5.9], [5.349, 5.415, 12.307], [6.611, 1.794, 11.162], [0.986, 2.712, 8.728], [5.941, 8.342, 9.228], [6.418, 5.698, 6.628], [5.719, 9.681, 8.299], [2.496, 10.386, 11.58], [0.514, 8.819, 12.291], [4.353, 1.982, 8.306], [0.433, 1.247, 6.244], [5.031, 0.62, 6.197], [8.786, 10.09, 6.634], [9.94, 10.032, 12.237], [2.78, 8.023, 13.012], [1.778, 6.5, 15.016], [1.553, 7.498, 9.138], [9.752, 8.802, 6.371], [9.444, 0.815, 5.782], [1.853, 4.984, 5.805], [2.632, 4.004, 11.554], [0.082, 5.162, 10.393], [2.679, 7.78, 14.588], [0.221, 0.965, 12.218], [2.341, 2.539, 12.199], [5.616, 8.431, 12.273], [5.236, 2.455, 10.613], [0.121, 3.906, 9.375], [8.699, 10.322, 8.249], [7.547, 8.373, 9.485], [6.392, 5.114, 11.084], [9.721, 6.349, 16.008], [0.32, 6.603, 9.704], [1.447, 1.681, 9.908], [2.088, 3.343, 7.739], [1.262, 4.896, 11.514], [8.134, 9.903, 9.698], [4.444, 3.156, 9.399], [7.762, 2.902, 10.852], [5.348, 8.682, 10.685], [5.295, 6.881, 6.77], [2.479, 2.133, 16.678], [7.878, 0.531, 24.573], [7.55, 9.281, 22.76], [4.089, 3.15, 17.116], [9.658, 10.444, 17.475], [6.317, 7.828, 20.82], [10.319, 0.536, 24.522], [5.022, 9.288, 22.563], [0.128, 6.44, 18.577], [8.03, 3.389, 18.747], [1.188, 4.031, 23.048], [2.627, 4.03, 24.575], [5.068, 7.536, 24.522], [9.024, 5.781, 24.148], [4.154, 1.429, 18.618], [7.878, 4.031, 24.577], [2.301, 2.281, 22.761], [0.077, 2.481, 20.481], [7.794, 8.617, 19.556], [2.114, 7.524, 17.535], [5.85, 0.439, 17.482], [3.699, 0.676, 20.883], [2.628, 0.53, 24.575], [4.148, 7.474, 15.31], [5.947, 5.14, 13.785], [6.256, 0.425, 20.848], [7.55, 2.282, 22.761], [3.773, 5.78, 24.15], [3.774, 9.28, 24.148], [6.438, 4.033, 23.05], [9.201, 4.179, 17.329], [10.101, 5.81, 20.524], [1.055, 8.264, 19.186], [2.3, 9.281, 22.76], [1.042, 0.657, 20.82], [5.287, 6.427, 17.48], [8.762, 7.19, 20.511], [1.0, 4.145, 20.948], [3.874, 10.059, 16.77], [6.125, 3.927, 20.798], [9.588, 1.882, 18.609], [4.344, 4.122, 18.866], [5.245, 2.093, 20.384], [1.187, 0.531, 23.049], [9.024, 2.282, 24.15], [10.319, 4.036, 24.519], [10.273, 2.288, 22.564], [2.841, 9.232, 19.589], [7.879, 7.531, 24.574], [1.188, 7.531, 23.047], [9.023, 9.281, 24.149], [2.628, 7.53, 24.573], [10.272, 9.29, 22.563], [10.272, 5.79, 22.563], [5.418, 5.614, 19.576], [1.88, 9.067, 15.21], [9.058, 3.888, 20.356], [4.69, 9.102, 20.556], [2.3, 5.78, 22.76], [5.179, 0.752, 14.149], [6.438, 7.531, 23.049], [4.115, 4.594, 15.763], [6.437, 0.531, 23.048], [7.206, 7.186, 15.454], [7.551, 5.78, 22.762], [10.319, 7.536, 24.519], [1.559, 4.492, 17.005], [3.773, 2.28, 24.15], [5.023, 2.287, 22.566], [5.068, 4.035, 24.521], [5.069, 0.533, 24.521], [5.022, 5.79, 22.565], [4.11, 8.01, 17.703], [0.544, 2.779, 17.247], [6.465, 2.148, 18.597], [3.18, 0.896, 14.426], [0.305, 1.062, 16.111], [4.165, 7.19, 19.691], [7.299, 5.264, 18.74], [5.526, 9.283, 18.693], [7.848, 7.569, 17.951], [6.519, 10.144, 15.392], [9.785, 9.243, 19.126], [0.966, 6.174, 16.713], [7.82, 8.929, 14.704], [2.274, 0.29, 15.922], [7.722, 10.39, 18.012], [5.424, 5.87, 15.482], [2.428, 0.702, 19.452], [1.565, 2.405, 19.042], [9.17, 9.175, 16.004], [1.314, 10.269, 18.007], [6.849, 4.769, 16.208], [1.051, 7.307, 20.886], [8.965, 9.954, 13.513], [5.305, 1.87, 16.061], [8.1, 5.983, 16.969], [6.291, 1.565, 12.746]]}, "structure_after_r2SCAN": {"cell_angstrom": [10.5, 10.5, 30.0], "elements": "O Si O Si O O O Si Si Si Si O O O O O O O Si O O O O O O O O Si Si O O O Si Si Si Si O O O O O Si O Si Si O O Si O O O Si Si Si O O Si O O O O O O O O O O Si Si O O Si O O O Hf Hf O O O O Hf Hf O O Hf O O O Hf Hf O Hf O O O O O O Hf Hf Hf O Hf Hf O O O O O O O O O Hf Hf Hf O O O O Hf Hf O O O Hf O O Hf O Hf Hf O Hf O O O O Hf O O O O Sc Sc O O O O O O O O O Ta Ta Ta O Ta Ta O O O O O O O Ta O", "tags": "00011100100010000111001100100010110000110000111000011111110011111011111012211122112222122111112111222211121111111112222122222211112121212212222211111111111111111111111111", "positions_angstrom": [[5.39, 8.342, 6.057], [2.246, 3.444, 6.14], [2.34, 6.485, 8.125], [2.232, 8.837, 11.751], [9.07, 5.17, 10.917], [5.217, 9.501, 13.145], [1.194, 2.421, 5.423], [0.856, 8.887, 6.639], [7.767, 4.413, 10.313], [4.861, 2.137, 6.755], [2.404, 6.354, 6.495], [0.125, 1.775, 7.748], [9.418, 9.729, 10.714], [1.341, 10.381, 6.201], [5.27, 7.155, 8.372], [6.27, 3.005, 6.767], [5.158, 4.375, 8.615], [3.153, 3.793, 10.031], [1.744, 1.269, 11.42], [5.232, 6.861, 12.524], [3.773, 2.955, 5.848], [7.704, 4.504, 8.651], [7.384, 8.22, 12.816], [3.953, 4.683, 12.286], [3.962, 6.274, 6.127], [1.108, 8.76, 8.236], [2.445, 8.038, 10.359], [6.443, 4.4, 7.62], [5.823, 9.786, 6.67], [7.312, 9.922, 6.081], [7.141, 0.388, 10.385], [1.628, 7.661, 5.9], [5.462, 5.3, 12.296], [6.706, 1.766, 11.115], [0.986, 2.712, 8.728], [5.941, 8.342, 9.228], [6.418, 5.698, 6.628], [5.719, 9.681, 8.299], [2.641, 10.405, 11.517], [0.696, 8.817, 12.267], [4.353, 1.982, 8.306], [0.433, 1.247, 6.244], [5.031, 0.62, 6.197], [8.786, 10.09, 6.634], [10.086, 9.992, 12.15], [3.034, 8.0, 12.868], [2.134, 6.324, 14.787], [1.553, 7.498, 9.138], [9.752, 8.802, 6.371], [9.444, 0.815, 5.782], [1.853, 4.984, 5.805], [2.682, 4.018, 11.559], [0.11, 5.158, 10.405], [2.998, 7.652, 14.436], [0.322, 0.938, 12.122], [2.391, 2.548, 12.188], [5.856, 8.317, 12.266], [5.318, 2.422, 10.582], [0.121, 3.906, 9.375], [8.699, 10.322, 8.249], [7.556, 8.35, 9.458], [6.424, 5.046, 11.014], [10.074, 6.116, 15.788], [0.337, 6.609, 9.733], [1.53, 1.693, 9.872], [2.088, 3.343, 7.739], [1.3, 4.893, 11.511], [8.198, 9.845, 9.694], [4.482, 3.142, 9.404], [7.859, 2.859, 10.779], [5.392, 8.561, 10.719], [5.295, 6.881, 6.77], [2.795, 1.97, 16.467], [8.502, 0.266, 24.308], [8.173, 9.016, 22.494], [4.361, 3.02, 17.002], [10.012, 10.269, 17.295], [6.77, 7.526, 20.538], [10.942, 0.27, 24.257], [5.645, 9.022, 22.298], [0.512, 6.27, 18.348], [8.387, 3.25, 18.708], [1.811, 3.765, 22.783], [3.251, 3.764, 24.31], [5.692, 7.27, 24.256], [9.647, 5.516, 23.883], [4.587, 1.295, 18.419], [8.501, 3.765, 24.312], [2.924, 2.015, 22.496], [0.579, 2.281, 20.24], [8.241, 8.436, 19.381], [2.478, 7.327, 17.305], [6.239, 0.276, 17.294], [4.236, 0.349, 20.611], [3.252, 0.264, 24.309], [4.456, 7.364, 15.194], [6.147, 4.859, 13.686], [6.874, 0.2, 20.611], [8.174, 2.017, 22.496], [4.396, 5.515, 23.884], [4.397, 9.014, 23.883], [7.061, 3.767, 22.785], [9.524, 4.007, 17.211], [10.59, 5.615, 20.296], [1.463, 8.065, 18.962], [2.924, 9.016, 22.495], [1.592, 0.442, 20.582], [5.655, 6.305, 17.348], [9.289, 7.033, 20.341], [1.563, 3.902, 20.687], [4.218, 9.94, 16.553], [6.772, 3.613, 20.512], [9.968, 1.705, 18.438], [4.773, 3.963, 18.741], [5.777, 1.803, 20.172], [1.81, 0.266, 22.784], [9.647, 2.016, 23.885], [10.942, 3.771, 24.254], [10.896, 2.023, 22.299], [3.281, 9.02, 19.246], [8.502, 7.265, 24.309], [1.811, 7.266, 22.781], [9.647, 9.015, 23.884], [3.251, 7.264, 24.308], [10.895, 9.025, 22.298], [10.895, 5.524, 22.298], [5.829, 5.468, 19.434], [2.172, 8.9, 15.085], [9.591, 3.729, 20.205], [5.082, 8.813, 20.336], [2.924, 5.514, 22.495], [5.425, 0.675, 14.106], [7.061, 7.266, 22.784], [4.406, 4.503, 15.709], [7.06, 0.265, 22.783], [7.502, 7.038, 15.307], [8.174, 5.515, 22.497], [10.942, 7.271, 24.254], [1.91, 4.304, 16.842], [4.396, 2.015, 23.885], [5.646, 2.021, 22.301], [5.691, 3.77, 24.256], [5.692, 0.267, 24.256], [5.645, 5.524, 22.3], [4.442, 7.884, 17.487], [0.845, 2.606, 17.029], [6.934, 1.913, 18.393], [3.433, 0.778, 14.236], [0.608, 0.894, 15.91], [4.511, 6.979, 19.556], [7.678, 5.117, 18.567], [5.88, 9.12, 18.496], [8.282, 7.396, 17.776], [6.843, 10.03, 15.315], [10.212, 9.076, 18.925], [1.326, 5.976, 16.482], [8.095, 8.802, 14.58], [2.564, 0.141, 15.749], [8.107, 10.175, 17.841], [5.746, 5.73, 15.36], [2.902, 0.482, 19.177], [2.002, 2.178, 18.779], [9.504, 8.989, 15.814], [1.697, 10.109, 17.773], [7.171, 4.627, 16.044], [1.596, 7.072, 20.627], [9.112, 9.963, 13.42], [5.609, 1.777, 15.942], [8.466, 5.8, 16.791], [6.44, 1.56, 12.702]]}, "run_times": ["melt and quench of 2 cells with the learned potential PET-MAD, 64 runs (170 atoms): 2,195 to 5,505 s each on 4 vCPUs (AMD EPYC, Intel Xeon).", "r²SCAN relaxation, 126 runs (170 atoms): 146 to 971 s each on 16 vCPUs (AMD EPYC, Intel Xeon).", "HSE06 single point, 4 runs (170 atoms): 446 to 531 s each on 16 vCPUs (AMD EPYC)."]}